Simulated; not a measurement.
{"formula": "Ba3PdAg2", "space_group": "Pnma", "property": "orbital make-up of the electronic states", "method": {"name": "r²SCAN, with Löwdin's projections of the states", "program": "our DFT code", "known_error": "In our tests on 61 crystals, our DFT code and VASP agreed within 0.05 eV on a centre and 1 point on a share nine times in ten, but another choice of orbitals often changes a share by 10 to 60% of itself, and typically moves a centre by 0.1 eV, or by 0.3 for an early metal's d and 0.7 for a metal's p."}, "notes": ["Our DFT code projects the states on free atoms' orbitals, made orthogonal by Löwdin's method, and our own script averages over energy, so counts and shares are approximate.", "A shell's centre is the mean energy of the middle 80% of its filled states, over all its element's atoms, and its marks are the means around their 10% and 90% points. Its count includes its share of the bonds, so a formally empty shell has one too.", "Energies are from the Fermi level, and states are counted down to −12 eV, or −17 for Ba 5p. A shell may have gaps between its marks, so its centre is a mean and needn't be a level. Weight in a distant band can pull a mark far out, and the centre too.", "Densities of states are of both spins, and are converged to about 5%, except beside narrow peaks and in dips. Those at the Fermi level are averaged over about 0.1 eV, so beside a steep edge they take in its tail.", "The rest of the states lies in shells that aren't named, such as most elements' outer s, or in no orbital, as between the atoms. Most metals' empty p shells aren't projected on, so their neighbours' counts and shares take in part of that weight.", "The empty d shell of Ba is projected on for the shares, and not for the counts.", "The d shell of Ba is wide enough to take in part of the neighbours' states, so its weight at the Fermi level can be too high.", "These states are calculated without spin–orbit coupling, which would split Ba 5p."], "structure": {"cell": {"a": 13.502, "b": 4.72, "c": 13.296}, "sites": [["Ba", "4c", 0.0534, 0.25, 0.1305], ["Ba", "4c", 0.2264, 0.25, 0.8024], ["Ba", "4c", 0.3851, 0.25, 0.0543], ["Pd", "4c", 0.1242, 0.25, 0.3736], ["Ag", "4c", 0.3, 0.25, 0.4945], ["Ag", "4c", 0.4788, 0.25, 0.8144]], "relaxed_in": "r²SCAN", "starting_structure": "a calculated one from the Alexandria database"}, "values": {"filled_shells": {"Ba 5p": {"electrons_per_atom": 6.0, "centre_eV": -14.34, "lower_mark_eV": -14.6, "upper_mark_eV": -14.1}, "Pd 4d": {"electrons_per_atom": 9.7, "centre_eV": -2.58, "lower_mark_eV": -3.6, "upper_mark_eV": -2.1}, "Ag 4d": {"electrons_per_atom": 9.9, "centre_eV": -4.87, "lower_mark_eV": -5.1, "upper_mark_eV": -4.6}}, "states_at_the_fermi_level_per_eV_per_atom": 0.45, "mean_states_per_eV_per_atom_in_ranges_from_the_fermi_level": {"−1.5 to 0 eV": 0.44, "−0.3 to 0 eV": 0.62, "0 to 0.3 eV": 0.55, "0 to 1.5 eV": 1.06}, "shares_at_the_fermi_level_percent": {"Ba 5d": 61, "Pd 4d": 3, "Ag 4d": 1, "the rest": 34}, "states_at_the_fermi_level_per_eV_per_atom_of_its_element": {"Ba 5d": 0.55, "Pd 4d": 0.088, "Ag 4d": 0.018}}, "ground_state": {"method": "r²SCAN", "program": "our DFT code", "energy_above_hull_meV_per_atom": 11, "magnetic_order": "none"}, "notes_on_the_results": {"notes": ["Within 1.5 eV of the Fermi level the density of states, per eV and atom and averaged over about 0.1 eV, is highest (1.57) at +0.90 eV. Within 1.5 eV of the Fermi level it is lowest (0.16) at the lower end of that range."]}, "run_times": {"this_property": ["Our DFT code, r²SCAN single point with density of states, 2 runs (24 atoms, 72 k-points, 350-point k-mesh for the density of states): 90 s to 3.2 min each on 16 vCPUs.", "Of these, the runs added for the analysis of the shells (methods run: r²SCAN) used 51 vCPU-minutes.", "Of these, the runs added for the analysis of the Fermi level (methods run: r²SCAN) used 24 vCPU-minutes.", "A calculation may also rest on runs that weren't added for it."]}}